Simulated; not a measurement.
{"fragment": "IrCl3", "formula": "IrCl3", "covered_by": "Si*, 8 in the cell, or 7.8 a nm²", "face": "Ir(111)", "about": "Part of a network of reactions for the thermal atomic layer deposition of Ir on itself. The slab was cut from the crystal at rev-vdW-DF2's lattice (a = 3.859 Å), and is 11.1 Å thick, with its lowest 67% of atoms held. In rev-vdW-DF2's tests of this slab with Cl, CO and an adatom, a finer k-mesh than the energies' moved an energy of adsorption by up to 0.02 eV (1.0%), a wider cell (where the site was the same) by 0.05 eV (2.3%), and more held layers by 0.06 eV (2.9%), where the percentages are of those energies' mean size.", "method": "Plane-wave PAW DFT in our DFT code. rev-vdW-DF2 made the structures and vibrations, from starts that learned potentials proposed, and r²SCAN+rVV10, optB88-vdW and RPBE are single points on those structures. optB88-vdW is close kin to rev-vdW-DF2, so their agreement shows little. RPBE has no dispersion, so it binds large fragments too weakly, to the slab and to each other. A star marks what is adsorbed. Energies are electronic, with no zero-point energy unless they say so. PET-MAD ran with D3 dispersion. The slab is Ir96, with its lowest 64 atoms held, in a cell of 1.03 nm² by 30 Å, with a dipole correction. Its k-mesh is 2×2 shifted for structures and 3×3 shifted for energies, which are extrapolated from a Gaussian smearing of 0.2 eV. Each energy had a search for lower electronic states. rev-vdW-DF2's also tested for a magnet, and the other methods have spin only where it found one. In a bond or a structure the slab's atoms are marked (s) and the layer's (l), and z is from the slab's highest atom under the layer alone. Atoms count as bonded within 1.22 times the sum of their covalent radii plus 0.1 Å, and hollows of different stacking aren't told apart. Wavenumbers are with the slab held still, so by the reduced mass the stretch of a bond to one of its atoms is too low, by up to about half where that atom is much the lighter. The layer is held still too, so the stretch of a heavy atom's bond to one of its light atoms can be several times too low. The layer serves as the surface. Its atoms stay near their places in the lowest arrangement found in which all touch the slab, and none of the slab's moves by over about 1.8 Å. Each energy is taken against that layer alone. Whatever the equation names is added to the whole layer. Whether such a layer would form, or last at a process's temperature, isn't tested here.", "the_layer_alone_in_rev-vdW-DF2": {"copies_by_their_bonds": {"Si to 3 Ir": 8}, "contacts_of_bonding_length_between_copies": {"Si–Si": 8}}, "known_errors": ["Against 9 binding energies of H, O and small molecules on Ru, Rh and Ir, derived from measurements, the mean absolute error was 0.33 eV (29% of the mean size) in rev-vdW-DF2, 0.49 (43%) in r²SCAN+rVV10, 0.33 (29%) in optB88-vdW and 0.29 (25%) in RPBE. In rev-vdW-DF2, all of them were too strong. RPBE's error is mostly that of NH₃ and two alkanes, which it binds too weakly or not at all. In rev-vdW-DF2, 7 differences between them of over 0.2 eV (0.61 on average) were 25% off, and 100% had the right sign. So rev-vdW-DF2 missed our pass mark (0.2 eV and 25%, with differences under 50% off and 85% right in sign). Trends between faces are barely tested. No measured case had a halogen, a precursor or a large ligand, or was on Mo or a compound.", "In all 26 whole reactions that were checked against tabulated enthalpies (of metal halides, carbonyls and RuO₄), all four methods put the way from the gaseous precursor to the film too far uphill, by a mean 1.6 to 1.9 eV a molecule (47% to 57% of the mean size). Their spread doesn't show this error, and how it's shared among the steps is unknown.", "That check is of clean faces. Among spectators only two values were checked, water's binding among O on Ru and CO's barrier to burning among O on Rh (with 0.44 of a layer, against the measured 0.5), and the mean absolute error was 0.18 eV (20% of the mean size) in rev-vdW-DF2, 0.33 (37%) in r²SCAN+rVV10, 0.18 (21%) in optB88-vdW and 0.27 (30%) in RPBE. These are too few for a pass.", "A lower arrangement may exist. A fragment that is no step's reactant has seldom had such a start.", "Of 161 random states and tops on covered faces, a search twice as long from another seed found one lower by over 0.1 eV for 29 (18%), by 1.12 eV at most, and only a higher one for 25. It found one for 1 of the 2 that had none.", "In 14 random cases with no spin in the narrower cells, VASP's r²SCAN+rVV10 gave the saddles' heights over their two ends within 0.008 eV of this program's on average (1.0% of their mean size), and 0.04 eV at worst."], "search": "The learned potential PET-MAD relaxed 112 starts, and then 64 changes to the lowest. The starts brought the free molecule down onto the layer, and as that could bond its centre to the surface, 48 more were docked. Another learned potential relaxed the lowest again, with more starts. DFT relaxed 5 of the proposed structures.", "reaction": "IrCl3(g) → IrCl3*", "its_energy_eV": {"covered": {"rev-vdW-DF2": -5.0, "r²SCAN+rVV10": -5.43, "optB88-vdW": -5.0, "RPBE": -3.83, "range": "1.60 eV, 33% of their mean size (0.43 eV without RPBE)", "signs": "agree"}}, "in_rev-vdW-DF2": {"bonded": "Ir to 2 Si; Cl to 1 Si (×2)", "bonds_to_the_slab_Å": {"Ir1–Si(l)": [2.26, 2.32], "Cl2–Si(l)": [2.52], "Cl3–Si(l)": [2.25]}, "own_bonds_Å": {"Ir1–Cl2": 2.36, "Ir1–Cl3": 2.42, "Ir1–Cl4": 2.36}, "bader_charge_e": -1.76, "bader_charges_e": {"Ir1": -0.32, "Cl2": -0.43, "Cl3": -0.54, "Cl4": -0.47}, "work_function_eV": {"the_layer_alone": 5.23, "with_it": 5.83}, "structure_Å": "Ir1 0.00 0.00 3.54; Cl2 0.83 -2.20 3.77; Cl3 -0.62 2.33 3.74; Cl4 -1.51 -0.44 5.31; Si(l) 1.35 0.60 1.76; Si(l) -1.24 -0.62 1.76; Si(l) 1.35 -3.61 1.74; Si(l) -0.22 3.22 1.72"}, "notes": ["So that value says nothing of the layer's effect, and isn't given."], "doubts": ["Some of these results are doubtful; see the notes after them."], "notes_on_the_results": {"doubts": ["IrCl3* moves an atom of the slab or the layer by 1.36 Å, so it doesn't simply lie on the face as that was cut.", "IrCl3* has a pose 0.33 eV lower in rev-vdW-DF2 that counts as broken, though its Ir–Cl distance is only 3.00 Å, so its energy depends on where a bond is taken to end.", "In rev-vdW-DF2 1 of 5 starts of IrCl3* didn't stay as they were. The lowest of those became IrCl2* + Cl*, 0.33 eV below the given state, which may be short-lived.", "On PET-MAD 101 of 112 starts of IrCl3* broke up, so it may split as it lands. Its state is only the lowest that stayed whole."]}, "run_times": ["a search for a fragment's layers with the learned potential PET-MAD (114 atoms): 1,962 s on 16 vCPUs (AMD EPYC).", "anneals by molecular dynamics, and relaxations with a learned potential, and not DFT (104 atoms): 110 s on one shared H100.", "relaxations with a learned potential, and not DFT, 2 runs (104 to 108 atoms): 1 to 30 s each on one shared H100.", "rev-vdW-DF2 relaxation of a slab in our DFT code, 10 runs (104 to 108 atoms): 64 to 889 s each on 16 vCPUs (AMD EPYC, Intel Xeon).", "rev-vdW-DF2 single point on a slab in our DFT code, with a search for lower electronic states, 4 runs (104 to 108 atoms): 35 to 1,037 s each on 16 vCPUs (AMD EPYC, Intel Xeon).", "a search for a fragment's poses with the learned potential PET-MAD (108 atoms): 1,458 s on 16 vCPUs (AMD EPYC).", "r²SCAN+rVV10 single point on a slab in our DFT code, with a search for lower electronic states, 2 runs (104 to 108 atoms): 284 to 389 s each on 16 vCPUs (AMD EPYC).", "optB88-vdW single point on a slab in our DFT code, with a search for lower electronic states, 2 runs (104 to 108 atoms): 68 to 90 s each on 16 vCPUs (AMD EPYC).", "RPBE single point on a slab in our DFT code, with a search for lower electronic states, 2 runs (104 to 108 atoms): 51 to 129 s each on 16 vCPUs (AMD EPYC, Intel Xeon).", "rev-vdW-DF2 force constants of an adsorbate by finite differences in our DFT code (108 atoms): 631 s on 16 vCPUs (AMD EPYC)."]}